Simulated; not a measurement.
{"step": "SiF* → F* + Si*", "covered_by": "Si*, 21 in the cell, or 16.9 a nm²", "face": "tetragonal WSi₂(112)", "about": "Part of a network of reactions for the thermal atomic layer deposition of WSi2 on itself. The slab was cut from the crystal at rev-vdW-DF2's lattice (a = 3.226, c = 7.858 Å), and is 8.4 Å thick, with its lowest 57% of atoms held and Si outermost. In rev-vdW-DF2 it had the lowest surface energy of 19 endings of 9 low-index faces that aren't polar, each in its smallest cell, at chemical potentials midway between those of the film's equilibria with its two neighbouring solids. In rev-vdW-DF2's tests of this slab with Cl, CO and an adatom, a finer k-mesh than the energies' moved an energy of adsorption by up to 0.005 eV (0.3%), a wider cell (where the site was the same) by 0.04 eV (2.4%), and more held layers by 0.09 eV (5.5%), where the percentages are of those energies' mean size. Its outer atoms shift off their symmetric places, in patterns that lie within 0.02 eV a cell of one another. The film is taken to be this form of the crystal, though it may grow in another, or be amorphous.", "method": "Plane-wave PAW DFT in our DFT code. rev-vdW-DF2 made the structures and vibrations, from starts that learned potentials proposed, and r²SCAN+rVV10, optB88-vdW and RPBE are single points on those structures. optB88-vdW is close kin to rev-vdW-DF2, so their agreement shows little. RPBE has no dispersion, so it binds large fragments too weakly, to the slab and to each other. A star marks what is adsorbed. Energies are electronic, with no zero-point energy unless they say so. PET-MAD ran with D3 dispersion. The slab is W24Si60, with its lowest 48 atoms held, in a cell of 1.24 nm² by 27.5 Å, with a dipole correction. Its k-mesh is 2×2 shifted for structures and 3×3 for energies, which are extrapolated from a Gaussian smearing of 0.2 eV. Each energy had a search for lower electronic states. rev-vdW-DF2's also tested for a magnet, and the other methods have spin only where it found one. In a bond or a structure the slab's atoms are marked (s) and the layer's (l), and z is from the slab's highest atom under the layer alone. Atoms count as bonded within 1.22 times the sum of their covalent radii plus 0.1 Å, and hollows of different stacking aren't told apart. Wavenumbers are with the slab held still, so by the reduced mass the stretch of a bond to one of its atoms is too low, by up to about half where that atom is much the lighter. The layer is held still too, so the stretch of a heavy atom's bond to one of its light atoms can be several times too low. The layer serves as the surface. Its atoms stay near their places in the lowest arrangement found in which all touch the slab, and none of the slab's moves by over about 1.8 Å. Each energy is taken against that layer alone. Whatever the equation names is added to the whole layer. Whether such a layer would form, or last at a process's temperature, isn't tested here. Each reactant and product is at its lowest found, in a cell of its own with the whole layer.", "the_layer_alone_in_rev-vdW-DF2": {"copies_by_their_bonds": {"Si to 1 Si": 10, "Si to 2 Si and 1 W": 6, "Si to 1 Si and 1 W": 2, "Si to 3 Si and 1 W": 1, "Si to 4 Si and 1 W": 1, "no bond to the slab": 1}, "contacts_of_bonding_length_between_copies": {"Si–Si": 33}, "it_rebuilds_the_face": "It moves atoms of the slab by up to about 1.3 Å."}, "search": "The learned potential PET-MAD began 18 scans and 40 guesses with the bonds half made, and refined the lowest. DFT tried 2 of its lowest paths, and a lower one may exist. Moves between sites are taken to be faster than the step.", "known_errors": ["Against 15 barriers of small molecules on Ru, Rh, Ir and NiAl, derived from measurements (three are those of functionals that match molecular beams, one of them RPBE), the mean absolute error was 0.41 eV (46% of the mean size) in rev-vdW-DF2, 0.50 (55%) in r²SCAN+rVV10, 0.35 (39%) in optB88-vdW and 0.16 (18%) in RPBE. On average rev-vdW-DF2 put the 7 from the gas 0.56 eV (77%) too low, the 5 splittings on the surface 0.29 eV (31%) too low and the 3 recombinations 0.28 eV (22%) too high. In rev-vdW-DF2, 29 differences between them of over 0.2 eV (0.87 on average) were 58% off, and 86% had the right sign. So rev-vdW-DF2 missed our pass mark (0.2 eV and 25%, with differences under 50% off and 85% right in sign). RPBE met it. Trends between faces are barely tested. No measured case had a halogen, a precursor or a large ligand, or was on Mo or a silicide.", "That check is of clean faces. Among spectators only two values were checked, water's binding among O on Ru and CO's barrier to burning among O on Rh (with 0.44 of a layer, against the measured 0.5), and the mean absolute error was 0.18 eV (20% of the mean size) in rev-vdW-DF2, 0.33 (37%) in r²SCAN+rVV10, 0.18 (21%) in optB88-vdW and 0.27 (30%) in RPBE. These are too few for a pass.", "A lower arrangement may exist. A fragment that is no step's reactant has seldom had such a start.", "Of 161 random states and tops on covered faces, a search twice as long from another seed found one lower by over 0.1 eV for 29 (18%), by 1.12 eV at most, and only a higher one for 25. It found one for 1 of the 2 that had none.", "In 14 random cases with no spin in the narrower cells, VASP's r²SCAN+rVV10 gave the saddles' heights over their two ends within 0.008 eV of this program's on average (1.0% of their mean size), and 0.04 eV at worst."], "outcome": "The top is a saddle that was converged on DFT's forces, with a negative curvature along its mode. DFT relaxations from its two sides gave the structures before and after it. Those could stop at 0.05 eV/Å, so either may be a shelf and no true minimum.", "top_above_the_reactants_eV": {"covered": {"rev-vdW-DF2": 1.45, "r²SCAN+rVV10": 1.72, "optB88-vdW": 1.47, "RPBE": 1.52, "range": "0.27 eV, 18% of their mean size (0.27 eV without RPBE)"}, "clean": {"rev-vdW-DF2": 0.69, "r²SCAN+rVV10": 0.96, "optB88-vdW": 0.68, "RPBE": 0.73}}, "top_above_the_products_eV": {"covered": {"rev-vdW-DF2": 1.68, "r²SCAN+rVV10": 1.78, "optB88-vdW": 1.72, "RPBE": 1.76, "range": "0.10 eV, 6% of their mean size (0.10 eV without RPBE)"}, "clean": {"rev-vdW-DF2": 1.33, "r²SCAN+rVV10": 1.56, "optB88-vdW": 1.32, "RPBE": 1.4}}, "reaction_energy_eV": {"covered": {"rev-vdW-DF2": -0.23, "r²SCAN+rVV10": -0.06, "optB88-vdW": -0.25, "RPBE": -0.24, "range": "0.19 eV, 97% of their mean size (0.19 eV without RPBE)", "signs": "agree"}, "clean": {"rev-vdW-DF2": -0.64, "r²SCAN+rVV10": -0.6, "optB88-vdW": -0.65, "RPBE": -0.67}}, "rise_of_the_top_from_the_clean_face_eV": {"rev-vdW-DF2": 0.08, "r²SCAN+rVV10": 0.05, "optB88-vdW": -0.02, "RPBE": 0.15, "range": "0.17 eV, of values near zero (0.10 eV without RPBE)", "signs": "too near zero to tell"}, "rates": {"about": "By transition-state theory, at kT/h over the highest in free energy of the top and the two sides, with no tunnelling, diffusion or count of equivalent paths. Where two fragments meet, a constant is per site, and is to be multiplied by both coverages. The adsorbate's atoms vibrate harmonically on a rigid slab, with imaginary modes and those under 50 cm⁻¹ raised to that, which understates the entropy of what is loosely bound. They leave out the layer's own vibrations and the entropy of its arrangements.", "°C": [200, 300, 400], "forward": {"rev-vdW-DF2_zero_point_change_to_the_top_eV": -0.03, "rev-vdW-DF2_prefactor_over_the_top_at_300_°C_per_s": "4.6e+12", "log10_rate_constant_per_s": {"rev-vdW-DF2": [-2.5, 0.2, 2.1], "r²SCAN+rVV10": [-5.3, -2.1, 0.1], "optB88-vdW": [-2.6, 0.1, 2.0], "RPBE": [-3.2, -0.4, 1.5], "range": [2.8, 2.3, 2.0], "range_without_RPBE": [2.8, 2.3, 2.0]}}, "backward": {"rev-vdW-DF2_zero_point_change_to_the_top_eV": -0.02, "rev-vdW-DF2_prefactor_over_the_top_at_300_°C_per_s": "3.3e+12", "log10_rate_constant_per_s": {"rev-vdW-DF2": [-5.2, -2.1, 0.1], "r²SCAN+rVV10": [-6.2, -3.0, -0.6], "optB88-vdW": [-5.6, -2.4, -0.2], "RPBE": [-6.1, -2.9, -0.6], "range": [1.0, 0.9, 0.7], "range_without_RPBE": [1.0, 0.9, 0.7]}}}, "in_rev-vdW-DF2": {"apart": {"SiF*": "Si to 3 Si", "F*": "F to 1 Si", "Si*": "Si to 3 Si"}, "along_the_path": {"before": {"eV_against_the_top_on_the_structures_mesh": -1.45, "parting_F1–Si2_Å": 1.63, "bonded": "Si to 3 Si"}, "top": {"eV_against_the_top_on_the_structures_mesh": 0.0, "parting_F1–Si2_Å": 2.31, "bonded": "F to 1 Si; Si to 3 Si"}, "after": {"eV_against_the_top_on_the_structures_mesh": -0.46, "parting_F1–Si2_Å": 4.22, "bonded": "F to 1 Si; Si to 5 Si"}}, "at_the_top": {"bonds_to_the_slab_Å": {"F1–Si(l)": [1.79], "Si2–Si(l)": [2.31, 2.32, 2.43]}, "bader_charge_e": -0.78, "bader_charges_e": {"F1": -0.86, "Si2": 0.08}, "work_function_eV": {"the_layer_alone": 4.6, "with_it": 4.65}, "wavenumbers_cm-1": "171i 152 169 294 365 384", "structure_Å": "F1 0.00 0.00 3.71; Si2 -0.24 -1.79 2.27; Si(l) 0.45 1.34 2.61; Si(l) -0.73 0.12 0.85; Si(l) 1.64 -3.15 2.17; Si(l) -2.30 -2.78 2.00"}}, "notes": ["The equation's Si* is a further atom on the whole layer, which is often bound more weakly than the layer's own, and its coverage isn't the layer's."], "doubts": ["Some of these results are doubtful; see the notes after them."], "notes_on_the_results": {"doubts": ["SiF* moves distant atoms of the slab or the layer by up to 0.64 Å, so its energy may include a change of the face itself.", "SiF* on the clean face moves distant atoms of the slab by up to 0.41 Å, so its energy may include a change of the face itself.", "F* moves distant atoms of the slab or the layer by up to 0.66 Å, so its energy may include a change of the face itself.", "Si* moves distant atoms of the slab or the layer by up to 0.41 Å, so its energy may include a change of the face itself.", "The top moves distant atoms of the slab or the layer by up to 0.63 Å, so its energy may include a change of the face itself.", "The top is taken against the reactant's rearranged layer too.", "The clean face's top moves distant atoms of the slab by up to 0.45 Å, so its energy may include a change of the face itself."]}, "run_times": ["a search for a fragment's layers with the learned potential PET-MAD (113 atoms): 3,032 s on 16 vCPUs (AMD EPYC).", "anneals by molecular dynamics, and relaxations with a learned potential, and not DFT (105 atoms): 112 s on one shared H100.", "relaxations with a learned potential, and not DFT (105 atoms): 2 s on one shared H100.", "rev-vdW-DF2 relaxation of a slab in our DFT code, 5 runs (105 atoms): 77 to 108 s each on 16 vCPUs (AMD EPYC).", "rev-vdW-DF2 single point on a slab in our DFT code, with a search for lower electronic states, 6 runs (105 to 107 atoms): 20 to 454 s each on 16 vCPUs (AMD EPYC, Intel Xeon).", "a search for a fragment's poses with the learned potential PET-MAD (107 atoms): 308 s on 16 vCPUs (AMD EPYC).", "a search for a step's saddles with the learned potential PET-MAD (107 atoms): 697 s on 16 vCPUs (Intel Xeon).", "rev-vdW-DF2 search for a saddle and its ends in our DFT code, with the learned potential PET-MAD choosing the steps (107 atoms): 853 s on 16 vCPUs (AMD EPYC).", "r²SCAN+rVV10 single point on a slab in our DFT code, with a search for lower electronic states, 3 runs (105 to 107 atoms): 214 to 260 s each on 16 vCPUs (Intel Xeon).", "optB88-vdW single point on a slab in our DFT code, with a search for lower electronic states, 3 runs (105 to 107 atoms): 30 to 133 s each on 16 vCPUs (AMD EPYC, Intel Xeon).", "RPBE single point on a slab in our DFT code, with a search for lower electronic states, 3 runs (105 to 107 atoms): 33 to 92 s each on 16 vCPUs (AMD EPYC, Intel Xeon).", "rev-vdW-DF2 force constants of an adsorbate by finite differences in our DFT code (107 atoms): 228 s on 16 vCPUs (AMD EPYC)."]}